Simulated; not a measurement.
{"formula": "C13H10O4S2", "space_group": "P2_1/m", "property": "band gap", "method": {"name": "HSE06, without phonons or spin–orbit coupling, but for the values that name the coupling", "program": "dft", "known_error": ""}, "notes": ["Coordinates of k are in the reciprocal axes of the conventional cell."], "values": {"band_gap_eV": 3.06, "gap_type": "direct", "valence_top_at": "zone-boundary point k = (0, 0, 0.5)", "conduction_bottom_at": "zone-boundary point k = (0, 0, 0.5)", "least_direct_gap_eV": 3.06, "band_gap_with_spin_orbit_eV": 3.06}, "structure": {"cell": {"a": 7.293, "b": 6.633, "c": 12.275, "beta": 90.66}, "sites": [["C", "2e", -0.0019, 0.25, 0.307], ["C", "2e", 0.0051, 0.25, 0.4252], ["C", "2e", 0.0879, 0.25, 0.647], ["C", "2e", 0.1564, 0.25, 0.1422], ["C", "2e", 0.1662, 0.25, 0.2561], ["C", "2e", 0.187, 0.25, 0.4638], ["C", "2e", 0.2322, 0.25, 0.5731], ["C", "2e", 0.4535, 0.25, 0.8793], ["C", "2e", 0.659, 0.25, 0.8737], ["C", "2e", 0.8631, 0.25, 0.4994], ["C", "2e", 0.9068, 0.25, 0.6101], ["C", "2e", 0.9148, 0.25, 0.9937], ["C", "2e", 0.976, 0.25, 0.1073], ["H", "2e", 0.1152, 0.25, 0.7339], ["H", "2e", 0.2706, 0.25, 0.0867], ["H", "2e", 0.3738, 0.25, 0.6004], ["H", "2e", 0.3977, 0.25, 0.7966], ["H", "2e", 0.7215, 0.25, 0.4716], ["H", "2e", 0.7963, 0.25, 0.6681], ["H", "4f", 0.2884, 0.6169, 0.1677], ["H", "4f", 0.4022, 0.1159, 0.9206], ["O", "2e", 0.0184, 0.25, 0.9169], ["O", "2e", 0.7311, 0.25, 0.9845], ["O", "4f", 0.4477, 0.0642, 0.3509], ["S", "2e", 0.3441, 0.25, 0.3543], ["S", "2e", 0.8231, 0.25, 0.2142]], "relaxed_in": "r²SCAN+rVV10", "starting_structure": "a measured one from the Crystallography Open Database"}, "ground_state": {"method": "r²SCAN+rVV10", "program": "dft", "energy_above_hull_meV_per_atom": 246, "band_gap_eV": 2.42, "magnetic_order": "none"}, "notes_on_the_results": {"notes": ["Spin–orbit coupling doesn't change the gap in r²SCAN on this structure, and so is taken not to change HSE06's."]}, "run_times": {"this_property": ["HSE06 single point with band energies (58 atoms, 18 k-points, bands at 6 k-points): 16 s on 32 vCPUs (AMD EPYC).", "r²SCAN single point, 2 runs (58 atoms): 5 s (18 k-points) and 14 s (64 k-points) on 16 vCPUs (AMD EPYC).", "r²SCAN single point with band energies, 2 runs (58 atoms, 18 k-points): 7 s (bands at 6 k-points) and 16 s (bands at 63 k-points) on 16 vCPUs (AMD EPYC).", "r²SCAN+SOC single point with band energies (58 atoms, 18 k-points, with a search for the band edges over many further k-points): 42 s on 16 vCPUs (Intel Xeon).", "Together these used 31 vCPU-minutes.", "Of these, the runs added for a study of the band edges with spin–orbit coupling (methods run: r²SCAN, r²SCAN+SOC) used 22 vCPU-minutes.", "A calculation may also rest on runs that weren't added for it."]}}